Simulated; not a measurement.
{"pair": "B–F", "atomic_numbers": [5, 9], "series": ["Short-range repulsion between B and another atom", "Short-range repulsion between F and another atom"], "about": "The energy of two neutral atoms as they're pushed together, over that of the separate atoms in the same method. It sets how an ion scatters and slows in plasma etching, sputtering and implantation. Each value is that of the lowest electronic state found with the nuclei at rest. A real collision can be too fast to stay in that state, and can eject electrons, and in a solid the neighbours change the last few eV.", "method": "All-electron calculations in PySCF, spin-unrestricted, with scalar relativity (spin-free X2C), Gaussian nuclei, density fitting and no spin–orbit coupling. The basis is Dyall's uncontracted all-electron triple-zeta one, to which we added even-tempered diffuse functions, and d and f functions in its gaps. It has no counterpoise correction. Of the functionals, r²SCAN is the main one, and only ωB97M-V has a term for dispersion.", "search": "At each distance r²SCAN searched the spins and the numbers of filled σ, π, δ and φ orbitals, in the like double-zeta basis, with real orbitals and the symmetry C2v. It moved one electron at a time, tried the neighbouring distances' configurations and orbitals, and tried opposite spins on the two atoms. The other methods ranked up to twelve of its configurations within 2 eV of its lowest, in that basis. Its own lowest few and each of theirs were then run in the triple-zeta basis, where each method gives its lowest. They all start from r²SCAN's orbitals, so they can miss a state that it puts higher or lacks, as where Hartree–Fock would part the two spins further, or slide into another of the same symmetry. No solution's stability was tested, so one may be a saddle point, and too high. For each free atom, up to eight within 2 eV were run in every method. A d-block atom was also run from every high-spin filling of its s and d orbitals, and of their hybrids. Under about 100 eV, Hartree–Fock then made a like search of its own for the pair, and gives the lower of its two results. MP2 and CCSD(T) weren't run on that search's states.", "correlated_methods": "CCSD(T) is unrestricted MP2 in the triple-zeta basis, plus the difference between CCSD(T) and MP2 in the double-zeta one, without its highest empty orbitals. For the pair it's the lowest over the configurations that are lowest in r²SCAN, ωB97M-V or MP2. A run with an amplitude over 0.6 has broken down, and isn't counted, for the pair or for an atom. CCSD(T) also needs the same Hartree–Fock determinant in both bases. So under 100 eV it isn't given where a jump in the difference between their MP2 correlation energies suggests otherwise, as at about 0.2% of points. MP2 and CCSD(T) correlate all 14 electrons.", "formulas": "ZBL, Kr–C and Molière aren't calculations of this pair. They're the general screened Coulomb formulas that simulators of sputtering and implantation use, with the last two on Firsov's screening length, as in SDTrimSP's manual (Mutzke et al., report IPP 2019-02).", "numerical_checks": "A sample of 89 pairs was searched again, about twice as widely. Atoms with open d shells are the hardest to search, and there is one such atom in 39 of those pairs, and two in 14. Of the sample's 1845 distances, the second search was over 0.05 eV lower at 5 (at worst by 0.08 eV, for Mg–La at 2.2 Å, or 4% of its energy of 2.11 eV), and the first at 4 (at worst by 0.12 eV, for Br–Zr at 2 Å, or 7.1% of its energy of -1.67 eV). At 24 test geometries of 12 pairs, a much finer grid, exact integrals on the same density, and dropping fewer nearly dependent functions each moved r²SCAN's repulsion by at most 0.004 eV, and at most 0.7%.", "lab_check": "This sort of pair hasn't been checked against measurements, which we have only for pairs of noble gases. Pairs of noble gases missed our check against 26 curves of 14 pairs, which were fitted to the scattering of fast beams between 1954 and 1974, and mostly come from one review (Leonas, Sov. Phys. Usp. 15, 266 (1973)). At the middles of those curves, from 0.4 to 78 eV, r²SCAN's closest approach is off by a mean 5.4% (the mark was 5%, the signed mean is +3.7% and the worst 13%), CCSD(T)'s by 5.4% and the ZBL formula's by 9.7%. In its changes between pairs, of a mean 0.61 Å, r²SCAN is off by 21% (the mark was a third), with the right sign in 219 of the 222 over 0.1 Å.", "free_atoms_in_r²SCAN": {"B": {"spin": 1, "highest_filled_level_eV": -4.58}, "F": {"spin": 1, "highest_filled_level_eV": -10.77}}, "energies_eV": [{"distance_Å": 0.05, "r²SCAN": 9366.3, "LDA": 9366.6, "PBE0": 9367.2, "ωB97M-V": 9367.5, "Hartree–Fock": 9369.0, "MP2": 9367.1, "CCSD(T)": 9367.5, "ZBL": 9169.9, "Kr–C": 9609.0, "Molière": 9150.9}, {"distance_Å": 0.07, "r²SCAN": 6007.2, "LDA": 6005.3, "PBE0": 6008.1, "ωB97M-V": 6008.7, "Hartree–Fock": 6011.1, "MP2": 6008.5, "CCSD(T)": 6008.7, "ZBL": 5818.4, "Kr–C": 6159.3, "Molière": 5857.4}, {"distance_Å": 0.1, "r²SCAN": 3613.8, "LDA": 3610.5, "PBE0": 3614.7, "ωB97M-V": 3615.6, "Hartree–Fock": 3618.2, "MP2": 3615.5, "CCSD(T)": 3615.8, "ZBL": 3460.2, "Kr–C": 3704.6, "Molière": 3529.6}, {"distance_Å": 0.125, "r²SCAN": 2552.4, "LDA": 2548.8, "PBE0": 2553.0, "ωB97M-V": 2553.9, "Hartree–Fock": 2556.2, "MP2": 2553.7, "CCSD(T)": 2554.0, "ZBL": 2441.0, "Kr–C": 2634.4, "Molière": 2515.2}, {"distance_Å": 0.15, "r²SCAN": 1877.1, "LDA": 1873.5, "PBE0": 1877.4, "ωB97M-V": 1878.2, "Hartree–Fock": 1880.1, "MP2": 1877.8, "CCSD(T)": 1878.1, "ZBL": 1806.2, "Kr–C": 1964.9, "Molière": 1879.0}, {"distance_Å": 0.2, "r²SCAN": 1101.8, "LDA": 1098.3, "PBE0": 1101.8, "ωB97M-V": 1102.4, "Hartree–Fock": 1103.3, "MP2": 1101.8, "CCSD(T)": 1102.0, "ZBL": 1084.1, "Kr–C": 1200.9, "Molière": 1151.1}, {"distance_Å": 0.25, "r²SCAN": 702.9, "LDA": 699.6, "PBE0": 702.9, "ωB97M-V": 703.4, "Hartree–Fock": 703.8, "MP2": 702.7, "CCSD(T)": 702.9, "ZBL": 704.4, "Kr–C": 796.9, "Molière": 766.6}, {"distance_Å": 0.3, "r²SCAN": 480.6, "LDA": 477.3, "PBE0": 480.4, "ωB97M-V": 481.1, "Hartree–Fock": 481.3, "MP2": 480.4, "CCSD(T)": 480.6, "ZBL": 482.1, "Kr–C": 558.3, "Molière": 540.7}, {"distance_Å": 0.35, "r²SCAN": 348.8, "LDA": 345.4, "PBE0": 348.4, "ωB97M-V": 349.2, "Hartree–Fock": 349.4, "MP2": 348.6, "CCSD(T)": 349.0, "ZBL": 342.6, "Kr–C": 406.2, "Molière": 397.9}, {"distance_Å": 0.4, "r²SCAN": 260.5, "LDA": 257.2, "PBE0": 260.4, "ωB97M-V": 260.9, "Hartree–Fock": 262.5, "MP2": 261.1, "CCSD(T)": 261.6, "ZBL": 250.7, "Kr–C": 304.1, "Molière": 302.5}, {"distance_Å": 0.45, "r²SCAN": 192.4, "LDA": 189.2, "PBE0": 192.4, "ωB97M-V": 192.6, "Hartree–Fock": 195.9, "MP2": 193.0, "CCSD(T)": 193.6, "ZBL": 187.7, "Kr–C": 232.7, "Molière": 235.9}, {"distance_Å": 0.5, "r²SCAN": 139.3, "LDA": 136.4, "PBE0": 139.1, "ωB97M-V": 139.3, "Hartree–Fock": 142.0, "MP2": 139.5, "CCSD(T)": 140.1, "ZBL": 143.3, "Kr–C": 181.2, "Molière": 187.7}, {"distance_Å": 0.6, "r²SCAN": 69.31, "LDA": 67.06, "PBE0": 69.17, "ωB97M-V": 69.23, "Hartree–Fock": 71.28, "MP2": 69.21, "CCSD(T)": 69.78, "ZBL": 87.58, "Kr–C": 114.5, "Molière": 124.4}, {"distance_Å": 0.7, "r²SCAN": 31.35, "LDA": 29.47, "PBE0": 31.27, "ωB97M-V": 31.24, "Hartree–Fock": 33.04, "MP2": 31.14, "CCSD(T)": 31.68, "ZBL": 56.19, "Kr–C": 75.47, "Molière": 86.14}, {"distance_Å": 0.8, "r²SCAN": 11.22, "LDA": 9.553, "PBE0": 11.17, "ωB97M-V": 11.08, "Hartree–Fock": 12.82, "MP2": 10.95, "CCSD(T)": 11.46, "ZBL": 37.42, "Kr–C": 51.43, "Molière": 61.42}, {"distance_Å": 0.9, "r²SCAN": 0.761, "LDA": -0.762, "PBE0": 0.738, "ωB97M-V": 0.616, "Hartree–Fock": 2.376, "MP2": 0.473, "CCSD(T)": 0.953, "ZBL": 25.66, "Kr–C": 36.01, "Molière": 44.71}, {"distance_Å": 1.0, "r²SCAN": -4.456, "LDA": -5.882, "PBE0": -4.455, "ωB97M-V": -4.608, "Hartree–Fock": -2.788, "MP2": -4.757, "CCSD(T)": -4.303, "ZBL": 18.0, "Kr–C": 25.77, "Molière": 33.05}, {"distance_Å": 1.1, "r²SCAN": -6.845, "LDA": -8.202, "PBE0": -6.822, "ωB97M-V": -7.001, "Hartree–Fock": -5.102, "MP2": -7.151, "CCSD(T)": -6.721, "ZBL": 12.87, "Kr–C": 18.79, "Molière": 24.72}], "closest_approach": {"about": "The turning point of a head-on collision with that energy in the centre-of-mass frame, by interpolating each method's energies.", "values": [{"energy_eV": 1, "distance_Å": {"r²SCAN": 0.897, "LDA": 0.877, "PBE0": 0.896, "ωB97M-V": 0.895, "Hartree–Fock": 0.92, "MP2": 0.893, "CCSD(T)": 0.899, "ZBL": 2.027, "Kr–C": 2.248, "Molière": 2.364}, "formulas'_errors_in_%_of_r²SCAN's_distance": {"ZBL": 126.0, "Kr–C": 150.7, "Molière": 163.6}, "of_the_methods_but_Hartree–Fock": {"spread_in_%_of_r²SCAN's_distance": 2.5, "against_ZBL": "all stop the atoms closer together"}}, {"energy_eV": 3, "distance_Å": {"r²SCAN": 0.872, "LDA": 0.855, "PBE0": 0.872, "ωB97M-V": 0.87, "Hartree–Fock": 0.891, "MP2": 0.869, "CCSD(T)": 0.874, "ZBL": 1.592, "Kr–C": 1.779, "Molière": 1.906}, "formulas'_errors_in_%_of_r²SCAN's_distance": {"ZBL": 82.6, "Kr–C": 104.1, "Molière": 118.6}, "of_the_methods_but_Hartree–Fock": {"spread_in_%_of_r²SCAN's_distance": 2.2, "against_ZBL": "all stop the atoms closer together"}}, {"energy_eV": 10, "distance_Å": {"r²SCAN": 0.809, "LDA": 0.797, "PBE0": 0.808, "ωB97M-V": 0.808, "Hartree–Fock": 0.821, "MP2": 0.807, "CCSD(T)": 0.811, "ZBL": 1.179, "Kr–C": 1.316, "Molière": 1.431}, "formulas'_errors_in_%_of_r²SCAN's_distance": {"ZBL": 45.7, "Kr–C": 62.6, "Molière": 76.9}, "of_the_methods_but_Hartree–Fock": {"spread_in_%_of_r²SCAN's_distance": 1.7, "against_ZBL": "all stop the atoms closer together"}}, {"energy_eV": 30, "distance_Å": {"r²SCAN": 0.705, "LDA": 0.698, "PBE0": 0.705, "ωB97M-V": 0.705, "Hartree–Fock": 0.712, "MP2": 0.704, "CCSD(T)": 0.706, "ZBL": 0.858, "Kr–C": 0.954, "Molière": 1.033}, "formulas'_errors_in_%_of_r²SCAN's_distance": {"ZBL": 21.6, "Kr–C": 35.3, "Molière": 46.5}, "of_the_methods_but_Hartree–Fock": {"spread_in_%_of_r²SCAN's_distance": 1.2, "against_ZBL": "all stop the atoms closer together"}}, {"energy_eV": 100, "distance_Å": {"r²SCAN": 0.548, "LDA": 0.545, "PBE0": 0.548, "ωB97M-V": 0.548, "Hartree–Fock": 0.552, "MP2": 0.548, "CCSD(T)": 0.549, "ZBL": 0.572, "Kr–C": 0.631, "Molière": 0.658}, "formulas'_errors_in_%_of_r²SCAN's_distance": {"ZBL": 4.3, "Kr–C": 15.1, "Molière": 20.0}, "of_the_methods_but_Hartree–Fock": {"spread_in_%_of_r²SCAN's_distance": 0.8, "against_ZBL": "all stop the atoms closer together"}}, {"energy_eV": 300, "distance_Å": {"r²SCAN": 0.3757, "LDA": 0.3738, "PBE0": 0.3755, "ωB97M-V": 0.3759, "Hartree–Fock": 0.3764, "MP2": 0.3758, "CCSD(T)": 0.3761, "ZBL": 0.3708, "Kr–C": 0.4024, "Molière": 0.4016}, "formulas'_errors_in_%_of_r²SCAN's_distance": {"ZBL": -1.3, "Kr–C": 7.1, "Molière": 6.9}, "of_the_methods_but_Hartree–Fock": {"spread_in_%_of_r²SCAN's_distance": 0.6, "against_ZBL": "all stop the atoms farther apart"}}, {"energy_eV": 1000, "distance_Å": {"r²SCAN": 0.2101, "LDA": 0.2098, "PBE0": 0.2102, "ωB97M-V": 0.2102, "Hartree–Fock": 0.2103, "MP2": 0.2101, "CCSD(T)": 0.2102, "ZBL": 0.2088, "Kr–C": 0.2213, "Molière": 0.2164}, "formulas'_errors_in_%_of_r²SCAN's_distance": {"ZBL": -0.6, "Kr–C": 5.3, "Molière": 3.0}, "of_the_methods_but_Hartree–Fock": {"spread_in_%_of_r²SCAN's_distance": 0.2, "against_ZBL": "all stop the atoms farther apart"}}, {"energy_eV": 3000, "distance_Å": {"r²SCAN": 0.1129, "LDA": 0.1129, "PBE0": 0.113, "ωB97M-V": 0.113, "Hartree–Fock": 0.113, "MP2": 0.113, "CCSD(T)": 0.113, "ZBL": 0.1097, "Kr–C": 0.115, "Molière": 0.1115}, "formulas'_errors_in_%_of_r²SCAN's_distance": {"ZBL": -2.8, "Kr–C": 1.8, "Molière": -1.3}, "of_the_methods_but_Hartree–Fock": {"spread_in_%_of_r²SCAN's_distance": 0.1, "against_ZBL": "all stop the atoms farther apart"}}]}, "momentum_transfer_cross_section": {"about": "The classical scattering integral of 1 − cos θ over the impact area, at that energy in the centre-of-mass frame, by our own quadrature. A calculated curve counts only where it's positive, so the pair's attraction is left out. The nuclear stopping is the energy that the moving atom loses to one at rest, integrated over the impact area, and so is that area times half its loss in a head-on collision. It's for the elements' mean masses, and leaves out electronic stopping.", "values": [{"energy_eV": 100, "area_Å²": {"r²SCAN": 1.15, "LDA": 1.13, "PBE0": 1.14, "ωB97M-V": 1.14, "Hartree–Fock": 1.16, "MP2": 1.14, "CCSD(T)": 1.15, "ZBL": 1.36, "Kr–C": 1.67, "Molière": 1.89}, "formulas'_errors_in_%_of_r²SCAN's_area": {"ZBL": 18.6, "Kr–C": 45.7, "Molière": 65.0}, "nuclear_stopping": {"B on F": {"energy_in_the_laboratory_eV": 157, "eV_Å²": {"r²SCAN": 83.1, "ZBL": 98.5}}, "F on B": {"energy_in_the_laboratory_eV": 276, "eV_Å²": {"r²SCAN": 146.0, "ZBL": 173.0}}}}, {"energy_eV": 300, "area_Å²": {"r²SCAN": 0.618, "LDA": 0.612, "PBE0": 0.618, "ωB97M-V": 0.619, "Hartree–Fock": 0.624, "MP2": 0.619, "CCSD(T)": 0.621, "ZBL": 0.607, "Kr–C": 0.729, "Molière": 0.76}, "formulas'_errors_in_%_of_r²SCAN's_area": {"ZBL": -1.8, "Kr–C": 17.9, "Molière": 22.9}, "nuclear_stopping": {"B on F": {"energy_in_the_laboratory_eV": 471, "eV_Å²": {"r²SCAN": 135.0, "ZBL": 132.0}}, "F on B": {"energy_in_the_laboratory_eV": 827, "eV_Å²": {"r²SCAN": 236.0, "ZBL": 232.0}}}}, {"energy_eV": 1000, "area_Å²": {"r²SCAN": 0.218, "LDA": 0.217, "PBE0": 0.218, "ωB97M-V": 0.219, "Hartree–Fock": 0.219, "MP2": 0.218, "CCSD(T)": 0.219, "ZBL": 0.214, "Kr–C": 0.246, "Molière": 0.24}, "formulas'_errors_in_%_of_r²SCAN's_area": {"ZBL": -2.1, "Kr–C": 12.7, "Molière": 9.9}, "nuclear_stopping": {"B on F": {"energy_in_the_laboratory_eV": 1569, "eV_Å²": {"r²SCAN": 158.0, "ZBL": 155.0}}, "F on B": {"energy_in_the_laboratory_eV": 2757, "eV_Å²": {"r²SCAN": 278.0, "ZBL": 273.0}}}}, {"energy_eV": 3000, "area_Å²": {"r²SCAN": 0.0709, "LDA": 0.0707, "PBE0": 0.0709, "ωB97M-V": 0.0709, "Hartree–Fock": 0.071, "MP2": 0.0709, "CCSD(T)": 0.0709, "ZBL": 0.0679, "Kr–C": 0.0758, "Molière": 0.0721}, "formulas'_errors_in_%_of_r²SCAN's_area": {"ZBL": -4.2, "Kr–C": 6.9, "Molière": 1.8}, "nuclear_stopping": {"B on F": {"energy_in_the_laboratory_eV": 4707, "eV_Å²": {"r²SCAN": 154.0, "ZBL": 148.0}}, "F on B": {"energy_in_the_laboratory_eV": 8272, "eV_Å²": {"r²SCAN": 271.0, "ZBL": 260.0}}}}]}, "electronic_states": {"about": "In r²SCAN. The screening is the energy as a share of the bare nuclei's repulsion. The spin is the excess of electrons with one spin over those with the other, or 2S. Where S² is well over S(S + 1), the determinant mixes several spin states, and its spin needn't be the true ground state's. Other methods' spins are given where their lowest configuration's differs. A dipole is positive if the second atom's end is. The next configuration's energy is over the lowest's, and is given only where one that was run lies within 1 eV. It has to differ in its numbers of σ, π, δ or φ electrons, or of doubly filled orbitals.", "values": [{"distance_Å": 0.05, "screening": 0.723, "electrons": "9 σ, 5 π", "spin": 2, "S²": 2.02, "highest_filled_level_eV": -5.02, "dipole_D": 0.14, "spin_in_other_methods": {"ωB97M-V": 0}, "next_configuration_eV": 0.45, "starts_tried": 11}, {"distance_Å": 0.07, "screening": 0.649, "electrons": "10 σ, 4 π", "spin": 0, "S²": 0.0, "highest_filled_level_eV": -5.39, "dipole_D": -0.71, "next_configuration_eV": 0.45, "starts_tried": 8}, {"distance_Å": 0.1, "screening": 0.558, "electrons": "10 σ, 4 π", "spin": 0, "S²": 0.0, "highest_filled_level_eV": -5.66, "dipole_D": -1.35, "starts_tried": 7}, {"distance_Å": 0.125, "screening": 0.492, "electrons": "10 σ, 4 π", "spin": 0, "S²": 0.0, "highest_filled_level_eV": -5.2, "dipole_D": -1.87, "next_configuration_eV": 0.75, "starts_tried": 7}, {"distance_Å": 0.15, "screening": 0.435, "electrons": "10 σ, 4 π", "spin": 0, "S²": 0.0, "highest_filled_level_eV": -4.79, "dipole_D": -2.33, "next_configuration_eV": 0.46, "starts_tried": 7}, {"distance_Å": 0.2, "screening": 0.34, "electrons": "10 σ, 4 π", "spin": 0, "S²": 0.0, "highest_filled_level_eV": -4.27, "dipole_D": -3.06, "spin_in_other_methods": {"Hartree–Fock": 2}, "next_configuration_eV": 0.05, "starts_tried": 9}, {"distance_Å": 0.25, "screening": 0.271, "electrons": "9 σ, 5 π", "spin": 2, "S²": 2.0, "highest_filled_level_eV": -3.61, "dipole_D": -1.35, "spin_in_other_methods": {"LDA": 0, "ωB97M-V": 0, "MP2": 0, "CCSD(T)": 0}, "next_configuration_eV": 0.19, "starts_tried": 11}, {"distance_Å": 0.3, "screening": 0.223, "electrons": "9 σ, 5 π", "spin": 2, "S²": 2.0, "highest_filled_level_eV": -3.55, "dipole_D": -1.63, "spin_in_other_methods": {"ωB97M-V": 0, "CCSD(T)": 0}, "next_configuration_eV": 0.36, "starts_tried": 12}, {"distance_Å": 0.35, "screening": 0.188, "electrons": "9 σ, 5 π", "spin": 2, "S²": 2.0, "highest_filled_level_eV": -3.45, "dipole_D": -1.87, "next_configuration_eV": 0.44, "starts_tried": 12}, {"distance_Å": 0.4, "screening": 0.161, "electrons": "10 σ, 4 π", "spin": 0, "S²": 0.76, "highest_filled_level_eV": -2.58, "dipole_D": -3.27, "spin_in_other_methods": {"Hartree–Fock": 2, "MP2": 2}, "next_configuration_eV": 0.91, "starts_tried": 9}, {"distance_Å": 0.45, "screening": 0.134, "electrons": "10 σ, 4 π", "spin": 0, "S²": 0.0, "highest_filled_level_eV": -3.26, "dipole_D": 1.45, "starts_tried": 6}, {"distance_Å": 0.5, "screening": 0.107, "electrons": "10 σ, 4 π", "spin": 0, "S²": 0.0, "highest_filled_level_eV": -5.46, "dipole_D": 2.79, "starts_tried": 5}, {"distance_Å": 0.6, "screening": 0.0642, "electrons": "10 σ, 4 π", "spin": 0, "S²": 0.0, "highest_filled_level_eV": -5.61, "dipole_D": 3.04, "starts_tried": 5}, {"distance_Å": 0.7, "screening": 0.0339, "electrons": "10 σ, 4 π", "spin": 0, "S²": 0.0, "highest_filled_level_eV": -5.78, "dipole_D": 2.93, "starts_tried": 5}, {"distance_Å": 0.8, "screening": 0.0138, "electrons": "10 σ, 4 π", "spin": 0, "S²": 0.0, "highest_filled_level_eV": -5.95, "dipole_D": 2.74, "starts_tried": 5}, {"distance_Å": 0.9, "screening": 0.00106, "electrons": "10 σ, 4 π", "spin": 0, "S²": 0.0, "highest_filled_level_eV": -6.14, "dipole_D": 2.49, "starts_tried": 5}, {"distance_Å": 1.0, "screening": -0.00688, "electrons": "10 σ, 4 π", "spin": 0, "S²": 0.0, "highest_filled_level_eV": -6.34, "dipole_D": 2.18, "starts_tried": 5}, {"distance_Å": 1.1, "screening": -0.0116, "electrons": "10 σ, 4 π", "spin": 0, "S²": 0.0, "highest_filled_level_eV": -6.58, "dipole_D": 1.81, "starts_tried": 5}]}, "convergence_with_the_basis": [{"distance_Å": 0.125, "r²SCAN_eV": {"double_zeta": 2555.7, "triple_zeta": 2552.4, "quadruple_zeta": 2552.2}, "triple_over_quadruple_in_%": 0.0}, {"distance_Å": 0.4, "r²SCAN_eV": {"double_zeta": 263.3, "triple_zeta": 260.5, "quadruple_zeta": 260.4}, "triple_over_quadruple_in_%": 0.0}, {"distance_Å": 0.7, "r²SCAN_eV": {"double_zeta": 31.95, "triple_zeta": 31.35, "quadruple_zeta": 31.32}, "triple_over_quadruple_in_%": 0.1}, {"distance_Å": 0.9, "r²SCAN_eV": {"double_zeta": 1.138, "triple_zeta": 0.761, "quadruple_zeta": 0.743}, "triple_over_quadruple_in_%": 2.3}], "against_VASP": {"about": "How close VASP's PAW files can come. These are other runs than those above: r²SCAN without spin and with Fermi smearing of 0.3 eV, for the pair and its atoms, so that both codes treat spin and occupations alike. The values are free energies. VASP had its PBE-made files, a cubic box of 11 Å and the stated cutoff. Its error is against PySCF with all electrons, and includes those of its frozen cores, its overlapping spheres, its cutoff and its box, and that of PySCF's basis. The box's reached 3.5% in tests with Cs, at 3 eV. VASP's error is given as a percentage only where the all-electron repulsion is over 3 eV. A null is a run that didn't converge or finish, as VASP's may not where its spheres overlap far.", "values": [{"distance_Å": 0.4, "all_electrons_eV": 260.0, "VASP_eV": {"B and F at 400 eV": 286.5, "B_h_GW and F_h_GW at 900 eV": 209.4}, "error_in_%": {"B and F at 400 eV": 10.2, "B_h_GW and F_h_GW at 900 eV": -19.5}}, {"distance_Å": 0.45, "all_electrons_eV": 191.8, "VASP_eV": {"B and F at 400 eV": 211.0, "B_h_GW and F_h_GW at 900 eV": 153.6}, "error_in_%": {"B and F at 400 eV": 10.0, "B_h_GW and F_h_GW at 900 eV": -19.9}}, {"distance_Å": 0.5, "all_electrons_eV": 138.7, "VASP_eV": {"B and F at 400 eV": 154.0, "B_h_GW and F_h_GW at 900 eV": 114.2}, "error_in_%": {"B and F at 400 eV": 11.1, "B_h_GW and F_h_GW at 900 eV": -17.6}}, {"distance_Å": 0.6, "all_electrons_eV": 68.71, "VASP_eV": {"B and F at 400 eV": 78.05, "B_h_GW and F_h_GW at 900 eV": 61.38}, "error_in_%": {"B and F at 400 eV": 13.6, "B_h_GW and F_h_GW at 900 eV": -10.7}}, {"distance_Å": 0.7, "all_electrons_eV": 30.76, "VASP_eV": {"B and F at 400 eV": 35.17, "B_h_GW and F_h_GW at 900 eV": 29.13}, "error_in_%": {"B and F at 400 eV": 14.4, "B_h_GW and F_h_GW at 900 eV": -5.3}}, {"distance_Å": 0.8, "all_electrons_eV": 10.62, "VASP_eV": {"B and F at 400 eV": 12.09, "B_h_GW and F_h_GW at 900 eV": 10.36}, "error_in_%": {"B and F at 400 eV": 13.8, "B_h_GW and F_h_GW at 900 eV": -2.5}}, {"distance_Å": 0.9, "all_electrons_eV": 0.166, "VASP_eV": {"B and F at 400 eV": 0.462, "B_h_GW and F_h_GW at 900 eV": 0.135}}, {"distance_Å": 1.0, "all_electrons_eV": -5.051, "VASP_eV": {"B and F at 400 eV": -5.001, "B_h_GW and F_h_GW at 900 eV": -5.064}}, {"distance_Å": 1.1, "all_electrons_eV": -7.44, "VASP_eV": {"B and F at 400 eV": -7.383, "B_h_GW and F_h_GW at 900 eV": -7.453}}, {"distance_Å": 1.2, "all_electrons_eV": -8.317, "VASP_eV": {"B and F at 400 eV": -8.252, "B_h_GW and F_h_GW at 900 eV": -8.329}}, {"distance_Å": 1.3, "all_electrons_eV": -8.401, "VASP_eV": {"B and F at 400 eV": -8.353, "B_h_GW and F_h_GW at 900 eV": -8.411}}, {"distance_Å": 1.4, "all_electrons_eV": -8.09, "VASP_eV": {"B and F at 400 eV": -8.057, "B_h_GW and F_h_GW at 900 eV": -8.092}}, {"distance_Å": 1.5, "all_electrons_eV": -7.596, "VASP_eV": {"B and F at 400 eV": -7.578, "B_h_GW and F_h_GW at 900 eV": -7.595}}, {"distance_Å": 1.6, "all_electrons_eV": -7.033, "VASP_eV": {"B and F at 400 eV": -7.025, "B_h_GW and F_h_GW at 900 eV": -7.03}}]}, "run_times": ["a free atom's levels in PySCF, in r²SCAN and then Hartree–Fock, to choose its frozen core, 2 runs (1 atoms): 2 to 3 s each on 16 vCPUs (AMD EPYC).", "all-electron runs of a free atom in PySCF: a search of its configurations in r²SCAN, and then LDA, PBE0, ωB97M-V, Hartree–Fock, MP2 and CCSD(T), 2 runs (1 atoms): 5 to 6 s each on 16 vCPUs (AMD EPYC).", "all-electron runs of the pair at each distance in PySCF: a search of its configurations in r²SCAN, and then LDA, PBE0, ωB97M-V, Hartree–Fock, MP2 and CCSD(T) (2 atoms): 274 s on 16 vCPUs (AMD EPYC).", "a search of the pair's configurations, in all-electron Hartree–Fock in PySCF (2 atoms): 8 s on 16 vCPUs (AMD EPYC).", "all-electron r²SCAN single points without spin in PySCF, of the pair and its atoms (2 atoms): 13 s on 16 vCPUs (AMD EPYC)."]}